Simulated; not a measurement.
{"formula": "C14H16O", "space_group": "P-1", "property": "orbital make-up of the electronic states", "method": {"name": "r²SCAN+rVV10, with Löwdin's projections of the states", "program": "our DFT code", "known_error": "In our tests on 61 crystals, our DFT code and VASP agreed within 0.05 eV on a centre and 1 point on a share nine times in ten, but another choice of orbitals often changes a share by 10 to 60% of itself, and typically moves a centre by 0.1 eV, or by 0.3 for an early metal's d and 0.7 for a metal's p."}, "notes": ["Our DFT code projects the states on free atoms' orbitals, made orthogonal by Löwdin's method, and our own script averages over energy, so counts and shares are approximate.", "A shell's centre is the mean energy of the middle 80% of its filled states, over all its element's atoms, and its marks are the means around their 10% and 90% points. Its count includes its share of the bonds, so a formally empty shell has one too.", "What a shell has below the lowest energy that is counted, as in the 2s bands of N, O and F, is left out, so its count can be short.", "Energies are from the valence-band top, and states are counted down to −12 eV. A shell may have gaps between its marks, so its centre is a mean and needn't be a level. Weight in a distant band can pull a mark far out, and the centre too.", "The shares of the highest filled and the lowest empty state are means over any states that are degenerate with them. Those within 0.3 eV can differ, since a flatter band nearby can outweigh that state.", "The rest of the states lies in shells that aren't named, such as most elements' outer s, or in no orbital, as between the atoms.", "The remaining notes are on the crystal's structure and ground state.", "In a crystal of molecules, the gap in r²SCAN+rVV10 was typically 35 to 45% narrower than by G₀W₀ in our tests."], "structure": {"cell": {"a": 7.245, "b": 7.995, "c": 9.047, "alpha": 83.52, "beta": 80.81, "gamma": 80.62}, "sites": [["C", "2i", 0.1863, 0.0981, 0.1076], ["C", "2i", 0.1853, 0.8922, 0.3393], ["C", "2i", 0.2234, 0.1207, 0.9381], ["C", "2i", 0.2219, 0.9117, 0.1682], ["C", "2i", 0.2421, 0.3971, 0.1214], ["C", "2i", 0.2397, 0.295, 0.8673], ["C", "2i", 0.246, 0.3257, 0.7112], ["C", "2i", 0.2527, 0.4269, 0.9537], ["C", "2i", 0.2665, 0.184, 0.3471], ["C", "2i", 0.2656, 0.4855, 0.6399], ["C", "2i", 0.274, 0.587, 0.8799], ["C", "2i", 0.2802, 0.6166, 0.7251], ["C", "2i", 0.2977, 0.2109, 0.1757], ["C", "2i", 0.306, 0.9967, 0.4044], ["H", "2i", 0.0347, 0.146, 0.1377], ["H", "2i", 0.0351, 0.9353, 0.3768], ["H", "2i", 0.0961, 0.4391, 0.1725], ["H", "2i", 0.1193, 0.2355, 0.3883], ["H", "2i", 0.1328, 0.8393, 0.1218], ["H", "2i", 0.2141, 0.7577, 0.38], ["H", "2i", 0.2339, 0.2212, 0.6487], ["H", "2i", 0.2805, 0.9827, 0.5274], ["H", "2i", 0.2695, 0.5084, 0.5191], ["H", "2i", 0.2854, 0.6908, 0.9437], ["H", "2i", 0.2954, 0.743, 0.6717], ["H", "2i", 0.3302, 0.4772, 0.1604], ["H", "2i", 0.3568, 0.2581, 0.391], ["H", "2i", 0.3691, 0.8588, 0.1296], ["H", "2i", 0.4488, 0.1725, 0.137], ["H", "2i", 0.4557, 0.9488, 0.3706], ["O", "2i", 0.2397, 0.0009, 0.8612]], "relaxed_in": "r²SCAN+rVV10", "starting_structure": "a measured one from the Crystallography Open Database"}, "values": {"filled_shells": {"C 2p": {"electrons_per_atom": 2.9, "centre_eV": -4.25, "lower_mark_eV": -8.6, "upper_mark_eV": -1.1}, "H 1s": {"electrons_per_atom": 0.7, "centre_eV": -4.61, "lower_mark_eV": -9.1, "upper_mark_eV": -1.7}, "O 2p": {"electrons_per_atom": 4.6, "centre_eV": -3.0, "lower_mark_eV": -6.3, "upper_mark_eV": -0.1}}, "shares_within_0.3_eV_of_the_valence_band_top_percent": {"O 2p": 60, "C 2p": 34, "H 1s": 3, "the rest": 4}, "shares_within_0.3_eV_of_the_conduction_band_bottom_percent": {"C 2p": 76, "O 2p": 17, "H 1s": 3, "the rest": 4}, "shares_of_the_highest_filled_state_percent": {"O 2p": 61, "C 2p": 33, "H 1s": 3, "the rest": 4}, "shares_of_the_lowest_empty_state_percent": {"C 2p": 75, "O 2p": 17, "H 1s": 4, "the rest": 4}}, "ground_state": {"method": "r²SCAN+rVV10", "program": "our DFT code", "energy_above_hull_meV_per_atom": 106, "magnetic_order": "none"}, "notes_on_the_results": {"notes": ["The remaining notes are on the crystal's structure and ground state.", "Its volume ends 7% smaller than in the measured structure from which it began. The calculation leaves out thermal and zero-point expansion."]}, "run_times": {"this_property": ["Our DFT code, r²SCAN+rVV10 single point with density of states (62 atoms, 48 k-points, 392-point k-mesh for the density of states): 78 s on 16 vCPUs (AMD EPYC)."]}}